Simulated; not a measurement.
{"formula": "Y3Mg3Cu2Au", "space_group": "P-62m", "property": "relaxed structure and formation energy", "method": {"name": "r²SCAN", "program": "dft", "known_error": "On alloys and other crystals with few anions or none in our tests, it missed measured formation enthalpies by 0.05 eV per atom and volumes by 1.5% on average. Its competing phases and elements may have used any of our builds. Put on one zero, their energies agreed within 0.13 meV per atom in nine of ten, but about one magnetic run in fifty ended in another state."}, "notes": ["A learned potential took the relaxation's first steps, and DFT finished it. No distortion of lower symmetry was looked for, except any that an order of spins or orbitals brings, so the crystal may be unstable against one.", "The values with spin–orbit coupling rest on a further run, with no atom moved. All the others leave it out.", "The hull is built from a list of measured and predicted phases of these elements, in the same method. Most of those were relaxed by a learned potential and then loosely by DFT, which in a few left the potential's cell as it was.", "In our tests the cohesive energies of 22 transition metals missed by 0.4 eV per atom on average, and a compound carries its elements' errors in proportion.", "The states at the Fermi level are averaged over about 0.1 eV.", "The formation energy is relative to hcp Y (ferromagnetic in r²SCAN, unlike the real metal; the moments lower that metal by about 40 meV per Y atom), hcp Mg, fcc Cu and fcc Au.", "Our list of phases has no other structure of this formula, so none was compared."], "values": {"formation_energy_eV_per_atom": -0.367, "energy_above_hull_meV_per_atom": 20, "cohesive_energy_eV_per_atom": 3.56, "band_gap_eV": 0.0, "states_at_fermi_level_per_eV_per_atom": 0.8, "unenhanced_sommerfeld_coefficient_mJ_per_K2_per_mol_of_atoms": 1.89, "density_g_per_cm3": 5.6, "volume_Å3_per_atom": 21.85, "magnetic_order": "none", "formation_energy_with_spin_orbit_eV_per_atom": -0.376, "band_gap_with_spin_orbit_eV": 0.0, "states_at_fermi_level_with_spin_orbit_per_eV_per_atom": 0.81, "dimensions_of_bonding": 3, "is_polar": false, "nearest_neighbours_Å": {"Mg–Au": 2.75, "Mg–Cu": 2.86, "Y–Cu": 3.03}, "neighbours": {"Y": "4 Cu at 3.03 Å, 1 Au at 3.09 Å and 6 Mg (2 at 3.24 and 4 at 3.38 Å)", "Mg": "2 Au at 2.75 Å, 2 Cu at 2.86 Å, 2 Mg at 3.20 Å and 6 Y (2 at 3.24 and 4 at 3.38 Å)", "Cu": "3 Mg at 2.86 Å and 6 Y at 3.03 Å", "Au": "6 Mg at 2.75 Å and 3 Y at 3.09 Å"}, "shortest_distances_of_other_pairs_Å": {"Y–Y": 3.89}, "lowest_mixture_of_other_formulas": [{"formula": "Y3Mg3CuAu2", "space_group": "P-62m", "share_of_atoms": 0.5, "formation_energy_eV_per_atom": -0.569, "structure_is_from": "OQMD"}, {"formula": "Y2MgCu2", "space_group": "P4/mbm", "share_of_atoms": 0.318, "formation_energy_eV_per_atom": -0.232, "structure_is_from": "the Materials Project"}, {"formula": "Y5Mg13Cu5", "space_group": "Cmcm", "share_of_atoms": 0.182, "formation_energy_eV_per_atom": -0.157, "structure_is_from": "the Materials Project"}], "energy_above_that_mixture_meV_per_atom": 20}, "structure": {"cell": {"a": 7.458, "c": 4.083}, "sites": [["Y", "3f", 0.4145, 0, 0], ["Mg", "3g", 0.7524, 0, 0.5], ["Cu", "2d", "1/3", "2/3", 0.5], ["Au", "1a", 0, 0, 0]], "relaxed_in": "r²SCAN", "before_relaxation": {"source": "a calculated one from the Open Quantum Materials Database", "space_group": "P-62m", "cell": {"a": 7.455, "c": 4.088}, "sites": [["Y", "3f", 0.416, 0, 0], ["Mg", "3g", 0.7514, 0, 0.5], ["Cu", "2d", "1/3", "2/3", 0.5], ["Au", "1a", 0, 0, 0]]}}, "notes_on_the_results": {"notes": ["No lower state came from starting with parallel or opposed spins. The first, coarse run had moments, which died in the relaxation."]}, "run_times": {"relaxation_and_ground_state": ["The learned potential PET-MAD, first guess at the structure, which DFT may not use (9 atoms): 12 s on 4 vCPUs (AMD EPYC).", "r²SCAN single point, 10 runs (9 atoms): from 11 s (250 k-points, light settings) to 34 s (225 k-points, spin-polarised, light settings) on 4 vCPUs (AMD EPYC), summing to 3.3 min.", "r²SCAN single point, 4 runs (18 atoms, spin-polarised, light settings): from 15 s (5×5×5 k-mesh) to 43 s (180 k-points) on 16 vCPUs (AMD EPYC), summing to 2.0 min.", "r²SCAN relaxation, 2 runs (9 atoms, 225 k-points, spin-polarised, 4 steps): 15 s each on 16 vCPUs (AMD EPYC).", "r²SCAN single point with band energies (9 atoms, 270 k-points, bands at 120 k-points): 14 s on 16 vCPUs (AMD EPYC).", "r²SCAN single point with density of states (9 atoms, 112 k-points, 896-point k-mesh for the density of states): 24 s on 4 vCPUs (AMD EPYC).", "r²SCAN+SOC single point with density of states (9 atoms, 112 k-points, 896-point k-mesh for the density of states): 22 s on 16 vCPUs (AMD EPYC).", "Together these used 66 vCPU-minutes."]}}